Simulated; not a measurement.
{"formula": "RbTlSO4", "space_group": "Cmcm", "property": "refractive index and optical absorption", "method": {"name": "r²SCAN by independent particles, moved to HSE06's gap, without excitons, local fields, phonons or spin–orbit coupling", "program": "dft", "known_error": "In our tests on 54 crystals with direct gaps over 1.2 eV, it missed the refractive index measured below the gap by 3% on average, while Abbe numbers were about a quarter too high, and absorption near the edge was often only half the measured."}, "notes": ["If p, d or f levels of Tl form a band edge, spin–orbit coupling mixes them, which can shrink the spread between polarisations.", "The onsets share the error of HSE06's gap. In our tests on 56 compounds of Tl, Pb or Bi, HSE06 without spin–orbit coupling missed the measured gap by 0.5 eV on average, and was usually too wide.", "The remaining notes are on the crystal's structure and ground state.", "The gap in r²SCAN is typically 20 to 30% too narrow, by our tests.", "With spin–orbit coupling a gap in r²SCAN is usually too narrow, so it needn't be nearer the real one than the gap without."], "caution": "Some of these results are doubtful; see the notes after them.", "structure": {"cell": {"a": 6.057, "b": 10.406, "c": 8.216}, "sites": [["Rb", "4c", 0, 0.3126, 0.25], ["Tl", "4a", 0, 0, 0], ["S", "4c", 0, 0.6549, 0.25], ["O", "8f", 0, 0.2635, 0.6025], ["O", "8g", 0.2003, 0.571, 0.25]], "relaxed_in": "r²SCAN", "starting_structure": "a calculated one from the Alexandria database"}, "values": {"refractive_index_at_long_wavelengths": 1.71, "electronic_permittivity": 2.93, "refractive_index_at_589_nm": 1.74, "refractive_index_at_589_nm_by_polarisation": {"along a": 1.73, "along b": 1.74, "along c": 1.75}, "birefringence_at_long_wavelengths": 0.015, "birefringence_at_589_nm": 0.019, "abbe_number": 37, "onset_of_direct_absorption_at_1_per_μm_eV": 4.73, "onset_above_band_gap_eV": 0.04, "onset_of_direct_absorption_at_10_per_μm_eV": 5.88, "direct_absorption_at_589_nm_per_μm": 0, "efficiency_of_an_ideal_solar_cell_0.5_μm_thick_by_direct_absorption_percent": 0.0}, "ground_state": {"method": "r²SCAN", "program": "dft", "energy_above_hull_meV_per_atom": 30, "magnetic_order": "none"}, "notes_on_the_results": {"notes": ["Every transition is moved up by 0.82 eV, which makes the least direct gap 4.70 eV, as in HSE06. That is also its band gap.", "The transition across r²SCAN's least direct gap, at Γ, is allowed: its Kane energy 2|p|²/m is 1.79 eV, as a mean over polarisations (0.00 along a, 0.00 along b and 5.4 along c).", "Some polarisation reaches 1 per μm at 4.70 eV, and at 5.68 eV all of them do, a spread of 0.99 eV. By axis, it is first reached at 5.68 eV along a, 5.40 eV along b and 4.70 eV along c.", "Up to 12 eV, the mean ε₂, smoothed by 0.1 eV, has peaks of 2.7 at 7.1 eV, 3.1 at 8.3 eV and 2.0 at 10.6 eV.", "Spin–orbit coupling, which is left out, narrows the least direct gap by 0.29 eV, and may move the onsets by as much."]}, "run_times": {"this_property": ["HSE06 single point with band energies (14 atoms, 3×3×3 k-mesh, bands at 3 k-points): 15 s on 16 vCPUs (Intel Xeon).", "r²SCAN single point with independent-particle optics (14 atoms, 60 k-points, 30-point k-mesh for the optics, 104 bands, k·p interpolation between the k-points): 59 s on 4 vCPUs (Intel Xeon).", "r²SCAN single point with independent-particle optics (14 atoms, 60 k-points, 1 k-point for the optics, 28 empty bands): 14 s on 4 vCPUs (Intel Xeon).", "Together these used 8.9 vCPU-minutes."]}}